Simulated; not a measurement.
{"formula": "CsUH2Br8", "space_group": "P-1", "property": "refractive index and optical absorption", "method": {"name": "r²SCAN+rVV10 by independent particles, moved to HSE06's gap, without excitons, local fields, phonons or spin–orbit coupling", "program": "dft", "known_error": "We have no test on magnets, and in our tests on 54 other crystals with direct gaps over 1.2 eV, it missed the refractive index measured below the gap by 3% on average."}, "notes": ["In a magnet one shift for all transitions is crude, and those within an ion's own shell, which colour many such crystals, are missing. With uranium, spin–orbit coupling could lower the edge by anything from almost nothing to about 1.2 eV, and no value from this spectrum is corrected for that. If p, d or f levels of uranium form a band edge, spin–orbit coupling mixes them, which can brighten a weak or forbidden transition, though not one that parity forbids. r²SCAN+rVV10 misplaces the f levels of uranium, so the transitions from or to them are unreliable.", "Spin–orbit coupling, which is left out, splits a partly filled f shell, and may change the gap and this spectrum markedly.", "The onsets share the error of HSE06's gap. We have no test on such magnets, and in our tests on four magnetic dioxides of actinides HSE06 missed the measured gap by 0.3 eV on average.", "The remaining notes are on the crystal's structure and ground state.", "A partly filled 5f shell has several states in r²SCAN, and a calculation can end in one that is up to 0.1 eV per atom above the lowest, with another gap and another ranking of the magnetic orders.", "The ground state's moments on uranium are the spins alone, without the orbital moments that spin–orbit coupling brings. The real moments on uranium, and their order, may be quite different, or they may vanish.", "r²SCAN puts the filled 5f levels of uranium too high and the empty ones too low, so the real gap may be much wider than r²SCAN's, as it was by 1.5 to 2 eV in our tests of three dioxides.", "With spin–orbit coupling a gap in r²SCAN+rVV10 is usually too narrow, so it needn't be nearer the real one than the gap without.", "r²SCAN+rVV10 can choose the wrong magnetic order, or give one to a crystal that really has none."], "caution": "The crystal's structure or ground state is in some doubt; see the notes after the results.", "structure": {"cell": {"a": 6.812, "b": 6.703, "c": 9.444, "alpha": 91.45, "beta": 61.34, "gamma": 81.4}, "sites": [["Cs", "1a", 0, 0, 0], ["U", "1b", 0, 0, 0.5], ["H", "2i", 0.448, 0.3938, 0.7259], ["Br", "2i", 0.0005, 0.3204, 0.6739], ["Br", "2i", 0.3205, 0.7773, 0.5518], ["Br", "2i", 0.3249, 0.1105, 0.2267], ["Br", "2i", 0.3226, 0.4508, 0.8987]], "relaxed_in": "r²SCAN+rVV10", "starting_structure": "a calculated one from the Alexandria database"}, "values": {"refractive_index_at_long_wavelengths": 1.88, "electronic_permittivity": 3.53, "refractive_index_at_589_nm": 1.95, "refractive_index_at_589_nm_by_polarisation": {"at 34° from a": 1.91, "at 31° from b": 1.93, "at 36° from c": 2.0}, "birefringence_at_long_wavelengths": 0.079, "birefringence_at_589_nm": 0.085, "abbe_number": 15, "onset_of_direct_absorption_at_1_per_μm_eV": 3.4, "onset_above_band_gap_eV": 0.51, "onset_of_direct_absorption_at_10_per_μm_eV": 3.54, "direct_absorption_at_589_nm_per_μm": 0, "efficiency_of_an_ideal_solar_cell_0.5_μm_thick_by_direct_absorption_percent": 1.6}, "ground_state": {"method": "r²SCAN+rVV10", "program": "dft", "energy_above_hull_meV_per_atom": 0, "magnetic_order": "antiferromagnetic", "kind_of_order_is_decided_in_this_method": false}, "notes_on_the_results": {"notes": ["Every transition is moved up by 1.33 eV, which makes the least direct gap 2.94 eV, as in HSE06. The band gap in HSE06 is 2.90 eV, and without phonons nothing is absorbed between the two.", "The transition across r²SCAN+rVV10's least direct gap is forbidden or nearly so: its Kane energy 2|p|²/m is under 0.01 eV. No transition at that point up to 3.0 eV higher has a mean Kane energy of 1 eV.", "Direct absorption that is under 1 per μm, but can still matter in a thick piece, begins at the least direct gap of 2.94 eV.", "The polarisations' onsets lie close together: their spread, from where one reaches 1 per μm to where all do, is 0.06 eV.", "Up to 10 eV, the mean ε₂, smoothed by 0.1 eV, has peaks of 2.6 at 3.8 eV, 2.9 at 5.9 eV and 2.8 at 7.5 eV.", "Sunlight (AM1.5G) offers 2.5 mA/cm² above the band gap of 2.90 eV, of which a film 500 nm thick on a mirror, with no reflection at its front, absorbs 0.7. With only the radiative loss of a perfect absorber with that gap, a film's efficiency would be 1.6%.", "The remaining notes are on the crystal's structure and ground state.", "The crystal's relaxation moved far from the starting structure.", "The crystal's strongest bonds, judged by their lengths, formed chains before its relaxation, and now form a three-dimensional network.", "The magnetic order is undecided, since the lowest states are too close to rank with confidence."]}, "run_times": {"this_property": ["HSE06 single point with band energies, 2 runs (24 atoms, 12 k-points, bands at 6 k-points, spin-polarised): 10 to 15 min each on 32 vCPUs (Intel Xeon).", "PBEsol+U single point, 2 runs (24 atoms, 4 k-points, spin-polarised): 33 s to 4.4 min each on 4 vCPUs (Intel Xeon).", "PBEsol+U search for the lowest filling of the orbitals (24 atoms, 4 k-points, spin-polarised, light settings): 3.7 min on 4 vCPUs (Intel Xeon).", "r²SCAN+rVV10 single point with independent-particle optics, 2 runs (24 atoms, 60 k-points, spin-polarised): 2.2 min (1 k-point for the optics, 70 empty bands) and 27 min (153 empty bands, k·p interpolation between the k-points) on 16 vCPUs.", "Together these used 22 vCPU-hours."]}}